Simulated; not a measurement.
{"formula": "SrTeO3·H2O", "space_group": "P2_1/c", "property": "lattice thermal conductivity", "of": {"temperature_K": 600}, "method": {"name": "the phonons' Boltzmann equation with three-phonon, four-phonon and isotope scattering, and wave-like tunnelling between branches, on forces from r²SCAN+rVV10", "program": "The DFT code, phono3py 4.13 and FourPhonon 1.3, with our own scripts for the force constants", "known_error": "In our tests near 300 K, some in PBEsol, crystals that were too anharmonic for this method or had imaginary modes came out at 0.3 to 4 times the measured value."}, "notes": ["The crystal is taken as perfectly ordered, and any mixing of its elements on one kind of site, as in a solid solution, would usually lower the conductivity, and greatly if their masses differ widely.", "An element's sites are numbered in the order in which the structure lists them.", "Wavevectors q are in the reciprocal axes of the conventional cell.", "The values leave out spin–orbit coupling.", "The remaining notes are on the crystal's structure and ground state.", "The gap in r²SCAN+rVV10 is typically 20 to 30% too narrow, by our tests."], "caution": "Some of these results are doubtful; see the notes after them.", "values": {"conductivity_W_per_m_K": null}, "structure": {"cell": {"a": 7.647, "b": 7.13, "c": 8.286, "beta": 107.27}, "sites": [["Sr", "4e", 0.1028, 0.143, 0.3361], ["H", "4e", 0.3039, 0.053, 0.709], ["H", "4e", 0.4913, 0.0817, 0.6688], ["Te", "4e", 0.2909, 0.6801, 0.5076], ["O", "4e", 0.0669, 0.6924, 0.9493], ["O", "4e", 0.2002, 0.0187, 0.8571], ["O", "4e", 0.2801, 0.5806, 0.7135], ["O", "4e", 0.357, 0.0832, 0.616]], "relaxed_in": "r²SCAN+rVV10", "starting_structure": "a calculated one from the Materials Project"}, "ground_state": {"method": "r²SCAN+rVV10", "program": "dft", "energy_above_hull_meV_per_atom": 0, "magnetic_order": "none"}, "notes_on_the_results": {"notes": ["The conductivity isn't settled, since the calculation gives its phonons a mean width of 33.4% of their frequencies, counting none as over 100%, which is too wide for the method, whose limit is 8%. That width may be the method's error, since the crystal has stiff bonds, with phonons up to 3304 cm⁻¹, and where such bonds swing, as in a molecular ion, this method can overstate four-phonon scattering. Without four-phonon scattering, whose calculated rates are unsure once they are so high, the mean width would be 6.6%. The fitted force constants give no imaginary phonon.", "Much of the heat would pass by tunnelling between modes, which this method overestimates in a crystal of weakly bound layers, chains or molecules. The solution itself came to 1.29 W/(m K), as a mean over directions. That and the figures below may be far off, and count as no values. In our tests, crystals that were too anharmonic mostly came out at 0.4 to 0.9 times their measured conductivities, but CuI at 4 times. The force constants were fitted to the forces in 70 randomly displaced supercells, with Born charges found by perturbation theory with r²SCAN.", "By direction, the solution came to 1.72 W/(m K) along a, 0.68 along b and 1.59 along c, and its principal values are 0.68, 1.40 and 1.80. The lowest lies along b. The lowest isn't settled, since much of it is tunnelling between modes, which this method overestimates across weakly bound layers or chains.", "The heat capacity is 2.50 MJ/(m³ K). In displacements as large as classical thermal motion's, the cubic forces are 28% of the harmonic ones. The strongest bonds set that figure, which says little of a loosely held atom. Over all the modes, most of which carry little heat, the phonons' widths are on average 33.4% of their frequencies, and would be 6.6% without four-phonon scattering. Four-phonon collisions make 55% of the scattering of those that carry the heat.", "Half of the heat is carried by phonons below 33 cm⁻¹, and nine tenths below 201, in a spectrum that reaches 3304 and whose widest gap runs from 1682 to 3105. Half is carried by free paths of over 3.2 nm, in modes that hold 0.34% of the heat capacity. Half is carried by phonons that are faster than 1.9 km/s, and half by those that live longer than 1.2 ps. These medians follow whichever modes still carry the heat, so more scattering can raise them.", "By frequency, in steps of 50 cm⁻¹ from zero, the shares of the heat are 67, 10, 6, 7, 3, 1, 1 and 2%, with 3% above 400. By branch, counted from the lowest at each wavevector, the first 6 carry 18, 37, 14, 2, 2 and 1%, and the other 90 together 26%.", "These are the 8 modes with the largest shares of the heat on this mesh of 175 wavevectors, each with its number of equivalent wavevectors, its frequency, speed and lifetime, and their joint share: branch 2 at q = (1/5, 0, 0), ×2, 21 cm⁻¹, 2.3 km/s, 15 ps, 9.4%; branch 2 at q = (0, 0, 1/5), ×2, 20 cm⁻¹, 2.4 km/s, 11 ps, 6.9%; branch 2 at q = (1/5, 1/7, 0), ×4, 29 cm⁻¹, 2.5 km/s, 4.1 ps, 4.7%; branch 1 at q = (1/5, 0, −1/5), ×2, 19 cm⁻¹, 1.7 km/s, 12 ps, 4.1%; branch 2 at q = (0, 1/7, 1/5), ×4, 30 cm⁻¹, 2.7 km/s, 2.7 ps, 3.5%; branch 3 at q = (0, 1/7, 0), ×2, 30 cm⁻¹, 4.3 km/s, 1.8 ps, 2.8%; branch 3 at q = (1/5, 0, 0), ×2, 33 cm⁻¹, 3.5 km/s, 1.9 ps, 2.8%; branch 3 at q = (0, 0, 1/5), ×2, 37 cm⁻¹, 4.1 km/s, 1.4 ps, 2.5%. The modes nearest Γ also stand for the longer waves that the mesh misses, so their shares, and those of the lowest frequencies, depend on the mesh. The four-phonon rates are sampled at random, so the lifetime and share of a mode that is scattered mostly that way can be far off.", "It would be 33% higher without four-phonon scattering, the same with one isotope of each element, and the same by relaxation times. Tunnelling between modes gives 85% of it, or 1.1 W/(m K), which is left out of the shares of the heat above. Our own correction for the longest sound waves, which phono3py's mesh samples poorly, gives 3% of the conductivity. In grains of 100 nm, whose walls scatter every phonon, it is 1.28 W/(m K), or 99% as much. That includes 1.1 W/(m K) of tunnelling, which was calculated again with the walls' scattering added to the modes' widths. Of the heat in those grains, tunnelling aside, half is carried below 37 cm⁻¹ and nine tenths below 217, and the lowest three branches carry 66%. Tunnelling isn't calculated again for the mean values without four-phonon scattering and with one isotope of each element, but is held at 1.1 W/(m K).", "By the fitted force constants, the lowest optical mode at Γ is 44 cm⁻¹, with 45% of its kinetic energy on Te, 30% on Sr and 25% on O (13% on O3); and the lowest mode of the waves that double the cell, at q = (1/2, 0, 0), is 18 cm⁻¹, moving the atoms mostly along b, with 45% of its kinetic energy on Te, 31% on Sr and 24% on O. Under 40 cm⁻¹ the fit can be off by tens of cm⁻¹, and can hide a weak instability. A mode can be low because its atoms are heavy, so these shares needn't show which atom is held most loosely.", "At 600 K its phonons are strongly damped. Heat then also shifts their frequencies, which is left out, and can change the value by a third or more. The widths and the four-phonon share may be too high, and the conductivity too low, since the crystal has stiff bonds, with phonons up to 3304 cm⁻¹, and where such bonds swing, as in a molecular ion, this method can overstate four-phonon scattering. Hydrogen's zero-point motion is large, and its effect on the force constants is left out. In our test, r²SCAN gave LiH 1.5 times its measured conductivity, and NaH 3 times a pressed pellet's.", "A separate calculation of its harmonic spectrum, by frozen waves, found no imaginary mode at its own wavevectors."]}, "run_times": {"this_property": ["Drawing of randomly displaced supercells: 4 s on 4 vCPUs (AMD EPYC).", "r²SCAN+rVV10 single point, 74 runs: from 8 s (96 atoms, 2 k-points) to 49 s (160 atoms, 2×2×2 k-mesh) on 16 vCPUs (AMD EPYC), summing to 22 min.", "r²SCAN DFPT permittivity and Born charges with their ground state (32 atoms, 24 k-points, further k-points of its own for the field's response): 25 s on 16 vCPUs (AMD EPYC).", "phono3py and FourPhonon, phonon Boltzmann transport with three-phonon scattering and randomly sampled four-phonon processes, after a fit of force constants to given forces (32 atoms, 175 three-phonon q-points): 15 min on 16 vCPUs (AMD EPYC).", "Together these used 10 vCPU-hours."]}}